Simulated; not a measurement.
{"formula": "BaPt(PO4)2", "space_group": "C2/m", "property": "surface energy and band edges", "of": {"face": "(1 1 -2)", "termination": "O, with O at 0.25 Å and O at 0.81 Å beneath it as cut"}, "method": {"name": "r²SCAN on a slab, with HSE06 for the band edges that are marked so", "program": "dft", "known_error": "In our tests on ten faces, ionisation energies were on average 0.4 eV off in HSE06 and 0.8 in r²SCAN, and up to 1.1 and 1.7 too low (MgO), and seven faces' affinities 0.3 and 0.4 eV off on average, and up to 0.9 and 1.2; the surface energy is untested."}, "notes": ["The band edges are the crystal's own, and leave out the face's states in the gap.", "The cut breaks 11.0 Ba–O (2.77 to 3.11 Å) and 3.7 Pt–O (2.00 Å) bonds per nm², for the two new faces together.", "The slab is bare and stoichiometric. A learned potential (PET-OMat) chose its cut and starting positions, from which r²SCAN relaxed it, with its middle held. A reconstruction may have been missed.", "The values leave out spin–orbit coupling.", "The remaining notes are on the crystal's structure and ground state.", "In our tests on compounds of Rh, Ir, Pd, Pt or Au with oxygen or a halogen, the gap in r²SCAN was typically 30 to 50% narrower than HSE06's, which may itself be too wide."], "structure": {"cell": {"a": 8, "b": 5.206, "c": 7.832, "beta": 95.35}, "sites": [["Ba", "2a", 0, 0, 0], ["Pt", "2c", 0, 0, 0.5], ["P", "4i", 0.3742, 0, 0.6984], ["O", "4i", 0.2476, 0, 0.5405], ["O", "4i", 0.3147, 0, 0.8761], ["O", "8j", 0.0109, 0.2572, 0.311]], "relaxed_in": "r²SCAN", "starting_structure": "a calculated one, made by putting other elements into a structure from the Materials Project or the Crystallography Open Database and relaxing it with the learned potential PET-OMat", "slab": {"atoms": 72, "thickness_A": 17.9, "surface_cell": {"a": 4.77, "b": 11.51, "gamma": 97.6}}}, "values": {"surface_energy_J_per_m2": 0.94, "ionisation_energy_eV": 7.01, "electron_affinity_eV": 4.94, "ionisation_energy_hse06_eV": 8.0, "electron_affinity_hse06_eV": 4.57, "gap_at_face_eV": 0.57, "filled_surface_states_above_valence_top_eV": 0.22, "empty_surface_states_below_conduction_bottom_eV": 1.27, "tensile_surface_stress_averaged_over_directions_N_per_m": 1.1, "outer_atoms_move_out_from_slab_middle_A": {"O": -0.14}}, "ground_state": {"method": "r²SCAN", "program": "dft", "energy_above_hull_meV_per_atom": 0, "magnetic_order": "none"}, "run_times": {"this_property": ["The learned potential PET-OMat, first guess at the structure, which DFT may not use (12 atoms): 10 s on 4 vCPUs (AMD EPYC).", "The learned potential PET-OMat, screening and relaxations of candidate slabs, 4 runs (at most 128 atoms): from 82 s (1 face) to 14 min (13 faces) on 16 vCPUs, summing to 21 min.", "r²SCAN relaxation in a fixed cell, 6 runs (cell with vacuum): from 25 s (36 atoms, 12 k-points, 8 steps) to 61 s (48 atoms, 8 k-points, 8 steps) on 16 vCPUs (AMD EPYC), summing to 4.5 min.", "r²SCAN single point, 8 runs (cell with vacuum): from 14 s (36 atoms, 12 k-points) to 44 s (60 atoms, 24 k-points) on 16 vCPUs, summing to 3.9 min.", "r²SCAN single point, 4 runs: from 19 s (24 atoms, 48 k-points) to 35 s (48 atoms, 6 k-points, cell with vacuum) on 4 vCPUs (AMD EPYC), summing to 1.8 min.", "r²SCAN single point with band energies, 3 runs (cell with vacuum): from 52 s (72 atoms, 12 k-points, bands at 22 k-points) to 81 s (72 atoms, 18 k-points, bands at 22 k-points) on 16 vCPUs (AMD EPYC), summing to 3.2 min.", "r²SCAN single point with band energies, 2 runs (12 atoms, bands at 1 k-point): 8 s (64 k-points) and 8 s (48 k-points) on 4 vCPUs (AMD EPYC).", "HSE06 single point with band energies (12 atoms, 64 k-points, bands at 6 k-points): 17 s on 16 vCPUs (AMD EPYC).", "HSE06 single point, 3 runs (cell with vacuum): from 62 s (48 atoms, 6 k-points) to 2.1 min (48 atoms, 8 k-points) on 16 vCPUs, summing to 4.8 min.", "Together these used 10 vCPU-hours.", "These runs were for 3 cuts of its faces together."]}}